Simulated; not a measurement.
{"formula": "AgHg(SO4)2", "space_group": "C2/m", "property": "band gap", "method": {"name": "HSE06, without phonons or spin–orbit coupling, but for the values that name the coupling", "program": "dft", "known_error": "We have no test on such magnets, and in our tests on 44 magnetic insulators of 3d metals HSE06 missed the measured gap by 0.7 eV on average."}, "notes": ["Whether the gap is direct is judged in the zone of the magnetic cell, which is twice as large as the crystal's primitive cell and folds its bands.", "That is with the moments along c, and is only an estimate, since a magnet's band edges may be other states in the two methods.", "The remaining notes are on the crystal's structure and ground state.", "r²SCAN can choose the wrong magnetic order, or give one to a crystal that really has none."], "values": {"band_gap_eV": 1.68, "gap_type": "indirect", "least_direct_gap_eV": 1.78, "band_gap_with_spin_orbit_eV": 1.67, "sizes_of_the_largest_moments_within_atomic_spheres_μB": {"Ag": 0.55}}, "structure": {"cell": {"a": 8.442, "b": 5.263, "c": 7.259, "beta": 95.98}, "sites": [["Ag", "2a", 0, 0, 0], ["Hg", "2c", 0, 0, 0.5], ["S", "4i", 0.3695, 0, 0.7572], ["O", "4i", 0.275, 0, 0.5752], ["O", "4i", 0.2815, 0, 0.9166], ["O", "8j", 0.0228, 0.2683, 0.237]], "relaxed_in": "r²SCAN", "starting_structure": "a calculated one, made by putting other elements into a structure from the Materials Project or the Crystallography Open Database and relaxing it with the learned potential PET-OMat"}, "ground_state": {"method": "r²SCAN", "program": "dft", "energy_above_hull_meV_per_atom": 21, "band_gap_eV": 0.54, "band_gap_with_spin_orbit_eV": 0.52, "magnetic_order": "antiferromagnetic"}, "notes_on_the_results": {"notes": ["The gap with spin–orbit coupling is HSE06's, less the 0.01 eV that the coupling takes from the gap in r²SCAN on this structure."]}, "run_times": {"this_property": ["HSE06 single point with band energies (24 atoms, 32 k-points, bands at 4 k-points, spin-polarised): 97 s on 16 vCPUs (Intel Xeon)."]}}